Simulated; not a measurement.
{"formula": "Hf2Ti4Al3C3", "space_group": "C2/c", "property": "electric field gradients and quadrupole couplings", "method": {"name": "r²SCAN", "program": "dft", "known_error": "In our tests on 74 crystals, 83 quadrupole couplings of various elements lay typically 10% from the measured ones, and within 25% four times in five, though small ones can be far off."}, "notes": ["The gradients are for atoms at rest. Vzz is the tensor's principal value of largest size. A coupling is the size of eQVzz/h, for the isotope's tabulated quadrupole moment Q (Stone, IAEA, INDC(NDS)-0833, 2021). A site's number counts its element's sites in the structure's order.", "Spin–orbit coupling is left out, which can move the gradients at and beside Hf. In our tests it moved some heavy elements' by next to nothing, and Bi's in Bi₂Se₃ by over half."], "structure": {"cell": {"a": 9.391, "b": 5.422, "c": 14.033, "beta": 102.88}, "sites": [["Hf", "8f", 0.0488, 0.082, 0.8999], ["Ti", "8f", 0.1097, 0.4136, 0.0793], ["Ti", "8f", 0.2252, 0.4181, 0.4207], ["Al", "4e", 0, 0.4538, 0.25], ["Al", "8f", 0.2314, 0.1476, 0.2501], ["C", "4c", 0.25, 0.25, 0], ["C", "8f", 0.0834, 0.2503, 0.5]], "relaxed_in": "r²SCAN", "starting_structure": "a calculated one from the Open Quantum Materials Database"}, "values": {"sites": {"Hf": {"Vzz_1e21_V_per_m2": 16.3, "asymmetry": 0.01, "isotope": "177Hf", "quadrupole_coupling_size_MHz": 1326, "highest_NQR_line_MHz": 284}, "Ti1": {"Vzz_1e21_V_per_m2": 1.9, "asymmetry": 0.21, "isotope": "49Ti", "quadrupole_coupling_size_MHz": 11.3, "highest_NQR_line_MHz": 2.42}, "Ti2": {"Vzz_1e21_V_per_m2": 1.88, "asymmetry": 0.23, "isotope": "49Ti", "quadrupole_coupling_size_MHz": 11.2, "highest_NQR_line_MHz": 2.4}, "Al1": {"Vzz_1e21_V_per_m2": -3.32, "asymmetry": 0.66, "Vzz_axis": "at 90° to its shortest bond (to Al)", "isotope": "27Al", "quadrupole_coupling_size_MHz": 11.8, "highest_NQR_line_MHz": 3.29}, "Al2": {"Vzz_1e21_V_per_m2": -3.38, "asymmetry": 0.64, "Vzz_axis": "at 90° to its shortest bond (to Al)", "isotope": "27Al", "quadrupole_coupling_size_MHz": 12.0, "highest_NQR_line_MHz": 3.36}, "C1": {"Vzz_1e21_V_per_m2": 0.61, "asymmetry": 0.19}, "C2": {"Vzz_1e21_V_per_m2": 0.47, "asymmetry": 0.58}}}, "ground_state": {"method": "r²SCAN", "program": "dft", "energy_above_hull_meV_per_atom": 0, "magnetic_order": "none"}, "notes_on_the_results": {"notes": ["By Löwdin's projections, Al1's p orbital along the axis of Vzz holds 1.05 electrons, and the two across it 0.76 each on average; Al2's p orbital along the axis of Vzz holds 1.06 electrons, and the two across it 0.76 each on average. These counts move charge from anions to cations, so they compare only between sites with like neighbours, and to about 0.03 electron. In our tests such counts followed large changes of a gradient, but not always those of about 10%.", "At Hf, Ti1, Ti2, C1 and C2, a coarser mesh of k-points may change the gradient by up to a quarter, or by 0.04 × 10²¹ V/m² where it is small."]}, "run_times": {"this_property": ["r²SCAN single point with electric field gradients, 2 runs (24 atoms): 29 s (288 k-points) and 30 s (576 k-points) on 16 vCPUs (AMD EPYC).", "r²SCAN single point (24 atoms, 288 k-points): 28 s on 16 vCPUs (AMD EPYC).", "Together these used 23 vCPU-minutes."]}}